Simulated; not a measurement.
{"formula": "ZrRu6P4", "space_group": "P-6m2", "property": "optical response and colour of a metal", "method": {"name": "r²SCAN", "program": "dft", "known_error": "In our tests on 21 metals, its reflectance near 633 nm missed the measured one by 4 percentage points in the median, but by 19 to 28 in copper, TiN and AuAl₂, and in an earlier test by 38 in VN."}, "notes": ["The spectrum is that of independent particles, without local fields or spin–orbit coupling. The free electrons' damping isn't calculated, but taken as 0.1 eV. The transitions between bands are smeared by 0.1 eV, and their lifetimes, which would smooth peaks and dips, are left out.", "A reflectance is a flat surface's at normal incidence, and the colour is that of its mirror reflection in daylight. They and ε are means over polarisations. The film is free-standing and has that mean ε, and the sunlight is AM1.5G. The sphere is far smaller than the wavelength, and a value for a range is a mean over photon energy. The dip is the lowest clear local minimum from 390 to 750 nm, and its place is only rough.", "The lowest plasmon is taken as the first energy at which ε₁ rises through zero with an ε₂ under 2, or under 5 if that zero is sharp. The strongest peak of energy loss can lie far higher. Over 8 eV ε₁ often grazes zero, so the plasmon can be many eV wide, and another zero could have counted. Its energy hasn't been tested against measurement."], "structure": {"cell": {"a": 6.841, "c": 3.707}, "sites": [["Zr", "1a", 0, 0, 0], ["Ru", "3j", 0.5336, 0.4664, 0], ["Ru", "3k", 0.1957, 0.8043, 0.5], ["P", "1c", "1/3", "2/3", 0], ["P", "3k", 0.8109, 0.1891, 0.5]], "relaxed_in": "r²SCAN", "starting_structure": "a calculated one, made by putting other elements into a structure from the Materials Project or the Crystallography Open Database and relaxing it with the learned potential PET-OMat"}, "values": {"unscreened_plasma_energy_of_free_electrons_eV": 2.84, "least_unscreened_plasma_energy_over_polarisations_eV": 2.12, "polarisation_of_plasmon_and_onset": "along c", "lowest_plasmon_eV": 23.37, "interband_onset_eV": null, "reflectance_percent": {"450 nm": 56, "550 nm": 52, "633 nm": 53, "650 nm": 54}, "permittivity_at_633_nm": {"ε1": 9.6, "ε2": 26}, "dip_in_reflectance": {"wavelength_nm": 560, "reflectance_percent": 52}, "interband_ε2": {"0.5 eV": 24, "0.75 eV": 31, "1 eV": 31, "1.25 eV": 26, "1.5 eV": 27, "2 eV": 25, "3 eV": 19, "5 eV": 13}, "colour_CIELAB": {"L*": 78, "a*": 0, "b*": -2, "C*": 2}, "sunlight_absorbed_by_an_opaque_piece_percent": 45, "daylight_through_a_10_nm_film_percent": 17, "width_of_hyperbolic_range_eV": 0.0, "absorption_of_a_small_sphere_in_water_um2_per_um3": {"400 to 700 nm": 9.7, "700 to 1350 nm": 3.5}, "mean_interband_ε2_from_800_to_2500_nm": 28}, "ground_state": {"method": "r²SCAN", "program": "dft", "energy_above_hull_meV_per_atom": 12, "magnetic_order": "none"}, "notes_on_the_results": {"notes": ["The free electrons' plasma energy is 2.84 eV (2.1 across c and 3.9 along c). The plasmon is given for light polarised along c, where the crystal conducts best. That polarisation's ε₁ first rises through zero at 0.64 eV, but with an ε₂ of 30 that is too damped to count as a plasmon. The lowest zero that is sharp, or has little loss, is the plasmon at 23.37 eV.", "Up to 8 eV, the mean ε₂ of the transitions between bands has local peaks of 35 at 0.9 eV and 30 at 1.8 eV. For light polarised along c, the ε₂ of the transitions between bands is already over 1 at 0.3 eV, the lowest energy that is looked at, so no onset is given. A clear window, in which it stays under 1 just above the plasmon, is looked for only where the plasmon lies under 5 eV.", "At 633 nm, by axis, ε is 10 + 31i across c and 8.0 + 17i along c. Depending on the polarisation, it reflects 57% across c and 46% along c, a contrast of 11 points.", "The absorption of a small sphere of it in water has no strong, clear peak between 0.5 and 5 eV, but rises to 39 μm² per μm³ by 5 eV. The sphere's plasmon needs ε₁ near −3.5 and a small ε₂.", "From 4.32 eV to 4.96 eV, ε₁ is negative for one polarisation and positive for another, and that is the widest of several such stretches. But to count as hyperbolic it has to be larger in size than ε₂ in both, and no such range is 0.05 eV wide. Within that stretch it comes nearest at 4.71 eV, where ε is −1.5 + 13i across c and 1.8 + 16i along c."]}, "run_times": {"this_property": ["r²SCAN single point with independent-particle optics (11 atoms, 588 k-points, 148 bands, k·p interpolation between the k-points): 1.8 min on 4 vCPUs (AMD EPYC)."]}}